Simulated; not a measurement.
{"formula": "Pu(SeO3)2", "space_group": "P2_1/c", "property": "electric field gradients and quadrupole couplings", "method": {"name": "r²SCAN+U (U = 1 eV on Pu)", "program": "dft", "known_error": "In our tests on 74 crystals, none a known magnet or with a U, 83 quadrupole couplings lay typically 10% from the measured ones, but small ones can be far off, and in four salts with nearly degenerate d orbitals Fe's Mössbauer splittings were mostly 1.6 to 3 times too large."}, "notes": ["The gradients are for atoms at rest. Vzz is the tensor's principal value of largest size. A coupling is the size of eQVzz/h, for the isotope's tabulated quadrupole moment Q (Stone, IAEA, INDC(NDS)-0833, 2021). A site's number counts its element's sites in the structure's order.", "Spin–orbit coupling is left out, which can move the gradients at and beside Pu. In our tests it moved some heavy elements' by next to nothing, and Bi's in Bi₂Se₃ by over half.", "The gradients are those of the magnetic state, whose order, uneven filling of the orbitals or slight distortion can give a site a gradient or an asymmetry that the structure's symmetry forbids. Where it makes a site's atoms differ, the largest is given. An NQR line leaves out the hyperfine field of that order, which would split it.", "The remaining notes are on the crystal's structure and ground state.", "r²SCAN+U can choose the wrong magnetic order, or give one to a crystal that really has none."], "caution": "The crystal's structure or ground state is in some doubt; see the notes after the results.", "structure": {"cell": {"a": 7.03, "b": 10.748, "c": 8.551, "beta": 125.18}, "sites": [["Pu", "4e", 0.2453, 0.0969, 0.489], ["Se", "4e", 0.1967, 0.7136, 0.9289], ["Se", "4e", 0.2874, 0.0726, 0.0668], ["O", "4e", 0.0125, 0.5999, 0.9186], ["O", "4e", 0.051, 0.7441, 0.1984], ["O", "4e", 0.1648, 0.098, 0.1874], ["O", "4e", 0.3783, 0.5995, 0.9436], ["O", "4e", 0.4157, 0.2143, 0.0999], ["O", "4e", 0.4712, 0.0157, 0.7833]], "relaxed_in": "r²SCAN+U (U = 1 eV on Pu)", "starting_structure": "a calculated one from the Materials Project"}, "values": {"sites": {"Pu": {"Vzz_1e21_V_per_m2": null}, "Se1": {"Vzz_1e21_V_per_m2": -36.2, "asymmetry": 0.22}, "Se2": {"Vzz_1e21_V_per_m2": -36.4, "asymmetry": 0.1}, "O1": {"Vzz_1e21_V_per_m2": 12.9, "asymmetry": 0.2, "Vzz_axis": "towards a neighbouring Se", "isotope": "17O", "quadrupole_coupling_size_MHz": 8.01, "highest_NQR_line_MHz": 2.38}, "O2": {"Vzz_1e21_V_per_m2": 13.6, "asymmetry": 0.15, "Vzz_axis": "towards a neighbouring Se", "isotope": "17O", "quadrupole_coupling_size_MHz": 8.41, "highest_NQR_line_MHz": 2.51}, "O3": {"Vzz_1e21_V_per_m2": 13.9, "asymmetry": 0.13, "Vzz_axis": "towards a neighbouring Se", "isotope": "17O", "quadrupole_coupling_size_MHz": 8.61, "highest_NQR_line_MHz": 2.57}, "O4": {"Vzz_1e21_V_per_m2": 13.8, "asymmetry": 0.34, "Vzz_axis": "towards a neighbouring Se", "isotope": "17O", "quadrupole_coupling_size_MHz": 8.54, "highest_NQR_line_MHz": 2.51}, "O5": {"Vzz_1e21_V_per_m2": 13.2, "asymmetry": 0.04, "Vzz_axis": "towards a neighbouring Se", "isotope": "17O", "quadrupole_coupling_size_MHz": 8.15, "highest_NQR_line_MHz": 2.44}, "O6": {"Vzz_1e21_V_per_m2": 13.4, "asymmetry": 0.15, "Vzz_axis": "towards a neighbouring Se", "isotope": "17O", "quadrupole_coupling_size_MHz": 8.27, "highest_NQR_line_MHz": 2.47}}}, "ground_state": {"method": "r²SCAN+U", "program": "dft", "energy_above_hull_meV_per_atom": 0, "magnetic_order": "ferromagnetic", "kind_of_order_is_decided_in_this_method": false}, "notes_on_the_results": {"notes": ["In 10²¹ V/m², Vzz comes out as +25.0 (asymmetry 0.76) at Pu. That isn't given as a value, since the f shell may be partly filled, and this calculation can't be relied on for which of its orbitals are filled.", "By Löwdin's projections, O2's p orbital along the axis of Vzz holds 1.39 electrons, and the two across it 1.76 each on average; O3's p orbital along the axis of Vzz holds 1.39 electrons, and the two across it 1.77 each on average; O4's p orbital along the axis of Vzz holds 1.39 electrons, and the two across it 1.75 each on average. These counts move charge from anions to cations, so they compare only between sites with like neighbours, and to about 0.03 electron. In our tests such counts followed large changes of a gradient, but not always those of about 10%.", "The remaining notes are on the crystal's structure and ground state.", "The ground state's moments on plutonium are the spins alone, without the orbital moments that spin–orbit coupling brings. The real moments on plutonium, and their order, may be quite different, or they may vanish.", "The magnetic order is undecided, since the lowest states are too close to rank with confidence.", "The gap depends on the order: in r²SCAN+U and on the same k-points, another state, with opposed spins and no net moment, has a gap that is 0.17 eV wider.", "The electrons with a U may settle in several states, and this is the lowest that a search found in this cell."]}, "run_times": {"this_property": ["r²SCAN+U single point with electric field gradients (36 atoms, 80 k-points, spin-polarised): 2.6 min on 16 vCPUs (Intel Xeon).", "r²SCAN+U single point (36 atoms, 80 k-points, spin-polarised): 2.6 min on 16 vCPUs (AMD EPYC).", "Together these used 84 vCPU-minutes."]}}